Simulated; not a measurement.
{"formula": "Ba3In2TeO9", "space_group": "P-3m1", "property": "refractive index and optical absorption", "method": {"name": "r²SCAN by independent particles, moved to HSE06's gap, without excitons, local fields, phonons or spin–orbit coupling", "program": "dft", "known_error": "In our tests on 54 crystals with direct gaps over 1.2 eV, it missed the refractive index measured below the gap by 3% on average, while Abbe numbers were about a quarter too high, and absorption near the edge was often only half the measured."}, "notes": ["If p, d or f levels of Te form a band edge, spin–orbit coupling mixes them, which can brighten a weak or forbidden transition, though not one that parity forbids, and can shrink the spread between polarisations.", "The onsets share the error of HSE06's gap. In our tests on 31 oxides and halides of Zn, Cd, Ga, In, Ge, Sn or Sb, HSE06's gap was nearly always narrower than the measured one, by 0.55 eV on average.", "The remaining notes are on the crystal's structure and ground state.", "The gap of an oxide of Zn, Cd, In or tetravalent Sn in r²SCAN is often half the real one."], "caution": "Some of these results are doubtful; see the notes after them.", "values": {"refractive_index_at_long_wavelengths": 2.01, "electronic_permittivity": 4.05, "refractive_index_at_589_nm": 2.08, "refractive_index_at_589_nm_by_polarisation": {"across c": 2.06, "along c": 2.1}, "birefringence_at_long_wavelengths": 0.022, "birefringence_at_589_nm": 0.041, "abbe_number": null, "onset_of_direct_absorption_at_1_per_μm_eV": 2.67, "onset_above_band_gap_eV": 0.87, "onset_of_direct_absorption_at_10_per_μm_eV": 4.66, "direct_absorption_at_589_nm_per_μm": 0.86, "efficiency_of_an_ideal_solar_cell_0.5_μm_thick_by_direct_absorption_percent": 16.0}, "structure": {"cell": {"a": 5.902, "c": 7.222}, "sites": [["Ba", "1a", 0, 0, 0], ["Ba", "2d", "1/3", "2/3", 0.3149], ["In", "2d", "1/3", "2/3", 0.8348], ["Te", "1b", 0, 0, 0.5], ["O", "3e", 0.5, 0, 0], ["O", "6i", 0.1554, 0.8446, 0.6537]], "relaxed_in": "r²SCAN", "starting_structure": "a calculated one, made by putting other elements into a structure from the Materials Project or the Crystallography Open Database and relaxing it with the learned potential PET-OMat"}, "ground_state": {"method": "r²SCAN", "program": "dft", "energy_above_hull_meV_per_atom": 9, "magnetic_order": "none"}, "notes_on_the_results": {"notes": ["Every transition is moved up by 0.89 eV, which makes the least direct gap 1.83 eV, as in HSE06. The band gap in HSE06 is 1.80 eV, and without phonons nothing is absorbed between the two.", "The transition across r²SCAN's least direct gap, at Γ, is weak: its Kane energy 2|p|²/m is 0.47 eV, as a mean over polarisations (0.71 across c and 0.00 along c). That is summed over the 2 transitions within about 0.03 eV of the lowest. The first transition at that point whose mean Kane energy is 1 eV or more lies 0.85 eV higher.", "Direct absorption that is under 1 per μm, but can still matter in a thick piece, begins at the least direct gap of 1.83 eV.", "Some polarisation reaches 1 per μm at 1.93 eV, and at 2.69 eV all of them do, a spread of 0.76 eV. By axis, it is first reached at 1.93 eV across c and 2.69 eV along c. In between, the strongest absorption falls back to 1.2 per μm, at 2.68 eV.", "Light of 589 nm lies above the direct gap, so the index there is the real part of a complex one, which we haven't tested and which can change fast with the wavelength. The mean index rises by 0.0093 from 656 to 486 nm, for an Abbe number of 115.3, which doesn't count, since the crystal absorbs at or near those wavelengths.", "Sunlight (AM1.5G) offers 19.7 mA/cm² above the band gap of 1.80 eV, of which a film 500 nm thick on a mirror, with no reflection at its front, absorbs 11.7. With only the radiative loss of a perfect absorber with that gap, a film's efficiency would be 16.0%.", "The remaining notes are on the crystal's structure and ground state.", "The crystal lies 9 meV per atom above another structure of this formula, one built by analogy with a form of Ba₃In₂WO₉, in space group Immm."]}, "run_times": {"this_property": ["HSE06 single point with band energies (15 atoms, 100 k-points, bands at 2 k-points): 37 s on 16 vCPUs (AMD EPYC).", "r²SCAN single point with independent-particle optics, 2 runs (15 atoms, 144 k-points): 16 s (1 k-point for the optics, 35 empty bands) and 16 min (62 empty bands, k·p interpolation between the k-points) on 4 vCPUs (AMD EPYC).", "Together these used 73 vCPU-minutes."]}}